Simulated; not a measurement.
{"formula": "Na3CuF6", "space_group": "P2_1/c", "property": "Bader charges", "method": {"name": "r²SCAN, with Bader's analysis of the density", "program": "our DFT code", "known_error": "In our tests on over 100 crystals, our DFT code's and VASP's mean charges of an element differed by 0.01 e in the median, and by about 0.3 e at most, in perchlorates, where our DFT code's match a calculation with all the electrons."}, "notes": ["A Bader charge is not an oxidation state: in a salt it's usually smaller, and in an alloy it also counts how the atoms share the space.", "Our own script averages the atoms' charges, and gives any maximum of the density on a bond between two like atoms of a non-metal or metalloid to those atoms.", "The remaining notes are on the crystal's structure and ground state.", "r²SCAN can choose the wrong magnetic order, or give one to a crystal that really has none."], "caution": "The crystal's structure or ground state is in some doubt; see the notes after the results.", "values": {"mean_charges_e": {"Na": 0.91, "Cu": 1.75, "F": -0.75}, "mean_basin_volumes_Å3": {"Na": 8.1, "Cu": 7.0, "F": 14.7}}, "structure": {"cell": {"a": 5.402, "b": 5.675, "c": 9.448, "beta": 124.46}, "sites": [["Na", "2a", 0, 0, 0], ["Na", "4e", 0.2251, 0.0639, 0.7453], ["Cu", "2d", 0.5, 0, 0.5], ["F", "4e", 0.1631, 0.1779, 0.4471], ["F", "4e", 0.2611, 0.7234, 0.4288], ["F", "4e", 0.3925, 0.0534, 0.2741]], "relaxed_in": "r²SCAN", "starting_structure": "a calculated one from the Materials Project"}, "ground_state": {"method": "r²SCAN", "program": "our DFT code", "energy_above_hull_meV_per_atom": 0, "magnetic_order": "ferromagnetic", "kind_of_order_is_decided_in_this_method": false}, "notes_on_the_results": {"notes": ["The remaining notes are on the crystal's structure and ground state.", "The magnetic order is undecided, since the lowest states are too close to rank with confidence.", "The gap depends on the order: in r²SCAN and on the same k-points, another state, with opposed spins and no net moment, has a gap that is 0.07 eV wider.", "Without a U, the gap in r²SCAN of a compound with moments on an open d shell can be several times too narrow."]}, "run_times": {"this_property": ["Our DFT code, r²SCAN single point with Bader charges (20 atoms, 192 k-points, spin-polarised): 26 s on 16 vCPUs (AMD EPYC)."]}}